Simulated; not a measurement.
{"formula": "PbGa2Br2Cl2", "space_group": "C2/m", "property": "orbital make-up of the electronic states", "method": {"name": "r²SCAN+rVV10, with Löwdin's projections of the states", "program": "our DFT code", "known_error": "In our tests on 61 crystals, our DFT code and VASP agreed within 0.05 eV on a centre and 1 point on a share nine times in ten, but another choice of orbitals often changes a share by 10 to 60% of itself, and typically moves a centre by 0.1 eV, or by 0.3 for an early metal's d and 0.7 for a metal's p."}, "notes": ["Our DFT code projects the states on free atoms' orbitals, made orthogonal by Löwdin's method, and our own script averages over energy, so counts and shares are approximate.", "A shell's centre is the mean energy of the middle 80% of its filled states, over all its element's atoms, and its marks are the means around their 10% and 90% points. Its count includes its share of the bonds, so a formally empty shell has one too.", "Energies are from the valence-band top, and states are counted down to −17 eV. A shell may have gaps between its marks, so its centre is a mean and needn't be a level. Weight in a distant band can pull a mark far out, and the centre too.", "The shares of the highest filled and the lowest empty state are means over any states that are degenerate with them. Those within 0.3 eV can differ, since a flatter band nearby can outweigh that state.", "The rest of the states lies in shells that aren't named, such as most elements' outer s, or in no orbital, as between the atoms.", "These states are calculated without spin–orbit coupling, which would split Br 4p and Pb 6p.", "The remaining notes are on the crystal's structure and ground state.", "Without spin–orbit coupling, the gap in r²SCAN+rVV10 of a halide of Tl or Pb is typically about 10% too narrow.", "With spin–orbit coupling a gap in r²SCAN+rVV10 is usually too narrow, so it needn't be nearer the real one than the gap without."], "structure": {"cell": {"a": 14.47, "b": 4.152, "c": 7.695, "beta": 113.13}, "sites": [["Pb", "2a", 0, 0, 0], ["Ga", "4i", 0.1316, 0, 0.5626], ["Br", "4i", 0.2195, 0, 0.2622], ["Cl", "4i", 0.479, 0, 0.2412]], "relaxed_in": "r²SCAN+rVV10", "starting_structure": "a calculated one from the Alexandria database"}, "values": {"filled_shells": {"Pb 6s": {"electrons_per_atom": 2.0, "centre_eV": -6.85, "lower_mark_eV": -8.3, "upper_mark_eV": -1.3}, "Pb 6p": {"electrons_per_atom": 1.3, "centre_eV": null, "lower_mark_eV": null, "upper_mark_eV": -2.0}, "Ga 4s": {"electrons_per_atom": 1.9, "centre_eV": -3.06, "lower_mark_eV": -5.2, "upper_mark_eV": -0.4}, "Ga 4p": {"electrons_per_atom": 0.9, "centre_eV": null, "lower_mark_eV": null, "upper_mark_eV": -1.3}, "Br 4p": {"electrons_per_atom": 5.3, "centre_eV": -2.36, "lower_mark_eV": -4.4, "upper_mark_eV": -0.8}, "Cl 3p": {"electrons_per_atom": 5.4, "centre_eV": -2.68, "lower_mark_eV": -4.3, "upper_mark_eV": -1.4}}, "shares_within_0.3_eV_of_the_valence_band_top_percent": {"Br 4p": 40, "Ga 4s": 35, "Cl 3p": 15, "Pb 6s": 6, "Ga 4p": 2, "Pb 6p": 1, "the rest": 1}, "shares_within_0.3_eV_of_the_conduction_band_bottom_percent": {"Ga 4p": 42, "Pb 6p": 37, "Br 4p": 3, "Cl 3p": 3, "Ga 4s": 2, "the rest": 14}, "shares_of_the_highest_filled_state_percent": {"Br 4p": 47, "Ga 4s": 39, "Cl 3p": 7, "Pb 6s": 4, "Ga 4p": 1, "the rest": 1}, "shares_of_the_lowest_empty_state_percent": {"Ga 4p": 43, "Pb 6p": 38, "Br 4p": 4, "Cl 3p": 1, "the rest": 14}}, "ground_state": {"method": "r²SCAN+rVV10", "program": "our DFT code", "energy_above_hull_meV_per_atom": 149, "magnetic_order": "none"}, "notes_on_the_results": {"notes": ["Part of Pb 6p lies far down, among the s bands, which pull its lower mark down to −14.9 eV, and can pull its centre too, which comes out at −4.89 eV, so neither is given as a value.", "Part of Ga 4p lies far down, among the s bands, which pull its lower mark down to −14.8 eV, and can pull its centre too, which comes out at −4.59 eV, so neither is given as a value."]}, "run_times": {"this_property": ["Our DFT code, r²SCAN+rVV10 single point with density of states (7 atoms, 196 k-points, 1,568-point k-mesh for the density of states): 15 s on 16 vCPUs (AMD EPYC)."]}}